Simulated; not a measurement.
{"material": "amorphous Sb₄₁Te₅₉", "family": "selector and phase-change alloys", "design": {"base": "Sb", "second": "Te", "second_percent": 59, "third": null, "third_percent": 0, "fourth": null, "fourth_percent": 0}, "nominal_atomic_percent": {"Sb": 41.0, "Te": 59.0}, "method": "One cell of this glass, which learned potentials quenched from the melt and DFT then relaxed. One cell's values scatter about the glass's. The melts were cooled under a load, which was chosen to bring six trial glasses near their measured densities. So fast a quench leaves more disorder than a real glass has, and the composition may really crystallise or unmix. VASP then calculated the cells in r²SCAN+rVV10 at one k-point, without spin. A cell counts as relaxed if no force is over 0.15 eV/Å. A learned potential proposes how the ions follow a strain or a field, and directions in which it slides are pinned. That can leave one cell's modulus a fifth too high. The moduli are Voigt's averages, an upper bound. Neighbours are counted within 0.4 Å of the sum of their covalent radii but not across four-membered rings, and their means are over the atoms. The mean bond length averages each kind of bond's median. The formation energy is from the elements' crystals and molecules, whose runs had their own cutoff and k-meshes, with no correction. The electrons' responses are plain r²SCAN's. The spectrum is of independent electrons on a finer mesh, with the empty bands raised by HSE06's shift. Tauc's line is fitted where α is 100,000 to 400,000 per cm. The index is at 1550 nm, from that spectrum alone. The index leaves out the defects' absorption, below the Tauc gap or under 0.25 eV in r²SCAN. A nearly gapless cell's index can be a fifth from the others'.", "check_against_measurements": {"summary": "Against measurements on chalcogenide films and glasses, this method's mean error, and its root-mean-square error in a change, were: density 3% low and 4% (32 cases, and 1 with no value); Young's modulus 14% low and 20% (32 cases); index 7% high and 11% (18 cases); dielectric constant κ 4% high and 24% (8 cases, and 2 with no value); Tauc gap 22% low and 29% (27 cases). Over amorphous materials of all sorts, they were 1% high and 2% for 50 bond lengths, and 1% high and 13% for 53 coordination numbers. Between like materials the Tauc gap did no better than predicting no change. There were too few cases to judge dielectric constant κ. No formation energy or thermal conductivity was compared.", "properties": {"density": {"bar": "met", "least_change_taken_as_resolved": "10%"}, "Young's modulus": {"bar": "missed, with an error in a change of 20%, against a bar of 13% and 44% for predicting no change", "least_change_taken_as_resolved": "22%"}, "refractive index": {"bar": "missed, with an error in a change of 11%, against a bar of 3.5% and 22% for predicting no change", "least_change_taken_as_resolved": "13%"}, "mean bond length": {"bar": "missed, with an error in a change of 2.7% among films, against a bar of 2% and 22% for predicting no change", "least_change_taken_as_resolved": "4%"}, "mean coordination number": {"bar": "missed, with an error in a change of 13% (15% among films), against a bar of 10% and 69% for predicting no change", "least_change_taken_as_resolved": "17%"}}, "failed": {"Tauc gap, between like materials": "an error in a change of 29%, against a bar of 9% and 24% for predicting no change"}}, "atoms_in_the_cell": {"Sb": 40, "Te": 58}, "density_g_per_cm3": 5.772, "youngs_modulus_gpa": 17.81, "mean_coordination": 2.592, "mean_bond_length_angstrom": 2.892, "formation_energy_ev_per_atom": 0.005, "refractive_index": 4.822, "tauc_gap_ev": 0.753, "bulk_modulus_gpa": 17.445, "shear_modulus_gpa": 6.696, "electronic_dielectric_constant": 18.166, "hse06_gap_between_levels_at_gamma_ev": 0.848, "failures": [], "structure_from_the_learned_potential": {"cubic_cell_side_angstrom": 14.889, "positions_angstrom": {"Sb": [[1.902, 1.693, 11.119], [12.594, 5.563, 8.445], [0.443, 2.79, 6.383], [6.15, 5.37, 11.197], [1.706, 13.746, 7.93], [6.002, 14.177, 10.804], [11.19, 13.921, 10.804], [13.523, 0.665, 14.407], [5.714, 9.7, 0.008], [8.469, 1.239, 5.149], [12.179, 4.102, 12.039], [9.085, 2.272, 9.845], [4.835, 8.734, 8.967], [2.569, 4.651, 2.967], [11.039, 9.342, 9.26], [0.624, 7.904, 0.856], [9.47, 5.156, 11.277], [14.277, 9.778, 12.108], [2.926, 5.003, 8.768], [2.299, 1.183, 0.777], [10.196, 12.781, 6.665], [2.321, 8.931, 12.295], [13.832, 6.511, 4.511], [2.489, 12.407, 11.543], [8.229, 12.545, 13.973], [2.614, 12.146, 2.562], [4.792, 6.766, 5.359], [5.944, 2.8, 7.51], [7.232, 4.209, 2.353], [1.457, 8.769, 6.51], [3.981, 0.752, 4.707], [5.994, 1.934, 14.259], [8.37, 10.106, 3.397], [10.003, 6.851, 5.318], [9.967, 9.561, 6.603], [11.474, 14.189, 3.357], [10.511, 3.026, 0.911], [13.572, 11.333, 1.128], [9.155, 6.846, 0.358], [14.784, 12.217, 5.131]], "Te": [[4.177, 9.538, 6.06], [8.792, 14.227, 9.239], [5.403, 8.085, 11.896], [13.233, 8.041, 7.044], [5.81, 10.946, 2.579], [4.363, 14.327, 1.711], [9.204, 7.69, 12.573], [3.681, 3.618, 0.349], [4.082, 12.104, 9.221], [0.216, 2.844, 13.105], [7.579, 7.363, 3.906], [7.403, 1.429, 1.752], [5.95, 6.193, 8.14], [11.696, 5.464, 0.037], [11.0, 0.666, 6.3], [0.147, 13.603, 2.329], [0.619, 9.74, 3.808], [14.712, 12.187, 13.558], [13.0, 2.051, 1.961], [14.235, 0.134, 6.728], [10.415, 11.582, 12.334], [2.059, 7.687, 9.36], [1.497, 1.819, 3.484], [2.027, 5.713, 5.75], [7.335, 10.207, 7.409], [0.384, 11.081, 7.893], [7.487, 4.279, 13.71], [3.553, 7.517, 2.646], [5.381, 6.929, 0.657], [5.387, 3.77, 4.48], [11.626, 7.738, 3.207], [3.678, 14.785, 12.691], [8.739, 13.482, 3.661], [3.08, 1.64, 7.399], [11.437, 13.157, 0.658], [6.146, 11.703, 12.282], [9.747, 4.002, 3.669], [13.447, 6.508, 10.996], [3.174, 12.934, 5.31], [3.387, 4.526, 11.592], [7.949, 0.253, 12.752], [12.731, 4.028, 5.384], [14.813, 5.284, 1.776], [9.491, 9.696, 0.796], [0.343, 14.08, 10.526], [6.056, 2.352, 10.334], [0.289, 3.808, 9.066], [2.98, 10.462, 14.724], [13.017, 8.629, 14.346], [12.202, 12.303, 8.697], [9.843, 6.634, 8.851], [11.056, 1.387, 13.29], [12.062, 2.504, 9.561], [8.612, 10.613, 10.03], [11.997, 11.603, 4.605], [1.689, 6.529, 13.578], [8.787, 3.476, 7.3], [6.449, 0.027, 6.806]]}}, "structure_relaxed_by_dft": {"cubic_cell_side_angstrom": 15.227, "positions_angstrom": {"Sb": [[1.902, 1.624, 11.436], [12.839, 5.652, 8.756], [0.382, 2.735, 6.571], [6.103, 5.401, 11.433], [1.755, 14.085, 8.135], [6.158, 14.474, 11.157], [11.587, 14.336, 11.153], [13.616, 0.393, 14.631], [5.737, 9.496, 14.908], [8.742, 1.333, 5.136], [12.264, 4.221, 12.351], [9.343, 2.332, 10.152], [4.952, 8.867, 9.021], [2.542, 4.89, 3.131], [11.216, 9.645, 9.395], [0.81, 8.064, 0.999], [9.579, 5.521, 11.681], [14.655, 9.918, 12.391], [2.903, 5.024, 9.0], [2.366, 1.116, 0.926], [10.496, 13.28, 6.891], [2.271, 8.929, 12.57], [14.114, 6.699, 4.91], [2.683, 12.604, 11.742], [8.443, 12.923, 14.321], [2.782, 12.524, 2.575], [4.841, 6.884, 5.488], [6.136, 2.625, 7.662], [7.462, 4.392, 2.483], [1.473, 9.043, 6.527], [3.997, 0.771, 4.855], [5.876, 2.419, 14.391], [8.539, 10.382, 3.228], [10.029, 7.178, 5.611], [10.032, 9.892, 6.758], [11.954, 14.528, 3.411], [10.816, 3.158, 0.925], [14.166, 11.494, 1.03], [9.565, 7.057, 0.416], [15.066, 12.647, 5.215]], "Te": [[4.235, 9.679, 6.174], [9.186, 14.726, 9.613], [5.805, 8.12, 11.858], [13.584, 8.123, 7.456], [6.121, 11.14, 2.072], [4.541, 14.685, 1.798], [9.641, 7.979, 13.025], [3.555, 3.604, 0.345], [4.121, 12.446, 9.369], [0.163, 2.529, 13.445], [7.8, 7.732, 3.934], [7.391, 1.754, 1.437], [6.025, 6.383, 8.107], [12.043, 5.606, 0.115], [11.278, 0.748, 6.288], [0.29, 13.882, 2.229], [0.634, 10.2, 3.94], [15.093, 12.422, 13.727], [13.295, 2.053, 1.71], [14.438, 0.198, 7.224], [10.649, 12.018, 12.603], [2.174, 7.764, 9.445], [1.552, 1.907, 3.608], [2.19, 5.743, 5.902], [7.458, 10.504, 7.721], [0.329, 11.371, 7.85], [7.207, 4.9, 14.07], [3.435, 7.769, 2.68], [5.284, 6.815, 0.811], [5.777, 3.862, 4.686], [11.897, 7.856, 3.612], [3.817, 15.026, 12.93], [9.159, 14.309, 3.306], [3.16, 1.533, 7.56], [11.865, 13.144, 0.818], [6.25, 11.937, 12.964], [10.075, 4.013, 3.605], [13.73, 6.449, 11.341], [3.083, 13.3, 5.329], [3.287, 4.57, 11.809], [7.903, 0.255, 13.188], [13.113, 4.104, 5.581], [15.188, 5.476, 2.028], [10.117, 9.835, 0.912], [0.478, 14.248, 10.764], [6.143, 2.135, 10.492], [0.263, 3.852, 9.223], [3.017, 10.414, 14.955], [13.411, 8.882, 14.65], [12.439, 12.609, 8.803], [10.096, 6.851, 9.241], [11.124, 1.103, 13.55], [12.251, 2.61, 9.864], [8.842, 11.032, 10.268], [12.203, 11.988, 4.854], [1.609, 6.586, 14.006], [8.88, 3.527, 7.635], [6.733, 15.19, 6.771]]}}, "run_times": ["melt and quench on a learned NEP in LAMMPS, and an anneal on PET-MAD-S 1.6, 6 runs (98 to 102 atoms): 981 to 1,382 s each on 4 vCPUs (AMD EPYC).", "r²SCAN+rVV10 relaxation in VASP, 5 runs (98 to 102 atoms): 641 to 1,307 s each on 16 vCPUs (AMD EPYC, Intel Xeon).", "r²SCAN response to a field in VASP (98 atoms): 1,811 s on 16 vCPUs (Intel Xeon).", "r²SCAN+rVV10 force constants in VASP (98 atoms): 852 s on 16 vCPUs (AMD EPYC).", "r²SCAN+rVV10 elastic constants in VASP, 5 runs (98 to 102 atoms): 897 to 1,457 s each on 16 vCPUs (AMD EPYC, Intel Xeon).", "HSE06 levels in VASP, 3 runs (98 to 102 atoms): 225 to 272 s each on 16 vCPUs (AMD EPYC).", "r²SCAN optical spectrum in VASP, 3 runs (98 to 102 atoms): 532 to 905 s each on 16 vCPUs (AMD EPYC).", "r²SCAN response to a field in VASP, with no result, 2 runs: 90 to 145 s each on 16 vCPUs (AMD EPYC)."]}